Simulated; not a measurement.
{"formula": "Sr2Zn2O2SeS", "space_group": "P3m1", "property": "piezoelectric response", "method": {"name": "r²SCAN, from the Berry phases and stresses of strained cells, the Born charges and the vibrations at Γ, at 0 K", "program": "dft", "known_error": "In our tests of r²SCAN on three crystals like wurtzite, d₃₃ was 2 to 20% from the measured one, and a soft crystal's coefficients, or those whose electrons' and atoms' parts largely cancel, can be much further off."}, "notes": ["The coefficients are the independent ones of one domain, in Voigt's notation, with x along a and y in the plane of a and b. e is for a held strain, and d for a free crystal. Both change sign in the inverted crystal.", "The remaining notes are on the crystal's structure and ground state.", "The gap in r²SCAN is typically 20 to 30% too narrow, by our tests."], "values": {"largest_longitudinal_e_C_per_m2": 0.47, "largest_longitudinal_d_pC_per_N": 7.3, "largest_shear_d_pC_per_N": 12.5, "size_of_hydrostatic_d_pC_per_N": 1.3, "largest_longitudinal_g_mV_m_per_N": 83.3, "largest_thickness_coupling_k2_percent": 2.1, "largest_shear_thickness_coupling_k2_percent": 5.1, "largest_clamped_film_e31f_C_per_m2": 0.55, "largest_harvesting_figure_GPa": 3.7, "e_C_per_m2": {"e15": -0.41, "e22": 0.07, "e31": -0.41, "e33": 0.29}, "d_pC_per_N": {"d15": -12.4, "d22": 0.7, "d31": -4.3, "d33": 7.3}, "elastic_constants_GPa": {"C11": 117, "C12": 52.5, "C13": 43.1, "C33": 91.0, "C44": 33.2, "C14": 1.5}}, "structure": {"cell": {"a": 3.968, "c": 11.684}, "sites": [["Sr", "1a", 0, 0, 0], ["Sr", "1b", "1/3", "2/3", 0.4887], ["Zn", "1c", "2/3", "1/3", 0.2643], ["Zn", "1c", "2/3", "1/3", 0.7754], ["O", "1c", "2/3", "1/3", 0.4257], ["O", "1c", "2/3", "1/3", 0.9369], ["Se", "1a", 0, 0, 0.6931], ["S", "1b", "1/3", "2/3", 0.1945]], "relaxed_in": "r²SCAN", "starting_structure": "a calculated one from the Open Quantum Materials Database"}, "ground_state": {"method": "r²SCAN", "program": "dft", "energy_above_hull_meV_per_atom": 3, "magnetic_order": "none"}, "notes_on_the_results": {"notes": ["The longitudinal e is largest in size along (x, y, z) = (0.00, −0.87, 0.50), at −0.47 C/m². Of that, +0.17 comes from the electrons with the atoms held, and −0.64 from the atoms' shifts.", "A plate's most nearly longitudinal thickness vibration has a coupling k² of up to 2.1%, with the plate's normal along (x, y, z) = (0.00, −0.84, 0.54). Along it, the static permittivity with the cell held is 10.4, and the stiffness against stretching is 114 GPa. A shear thickness vibration's k² is up to 5.1%, with the normal along (x, y, z) = (0.00, 1.00, 0.02). Its motion is along (x, y, z) = (0.00, 0.00, 1.00), with an e of 0.41 C/m² in size and a stiffness at zero field of 33.2 GPa. The static permittivity along that normal is 10.9.", "In a film that its substrate holds in the plane, the transverse coefficient e₃₁,f, which is the charge on its faces for a stretch in the plane, is up to 0.55 C/m² in size, with the film's normal along c. With that normal, e₃₁,f is −0.55 C/m² for any stretch in the plane. Of the −0.55, +0.35 comes from the electrons with the atoms held, and −0.90 from the atoms' shifts. The harvesting figure e₃₁,f²/ε is up to 3.7 GPa, with the normal along c, where the film's relative permittivity is 9.4.", "In size, the largest longitudinal d is 7.3 pC/N, along c. The largest voltage coefficient g of a plate with electrodes on its faces, which is d over the free crystal's permittivity, both along its normal, is 83.3 mV m/N, along c. The largest shear coefficient of any cut is 12.5 pC/N in size, with the field along a, and the shear in a plane that contains the field. The hydrostatic coefficient, which is the polarisation that an equal pressure on all sides gives, is 1.3 pC/N in size. For a field along the polar axis, in whichever sense gives the larger result, the least of the three principal strain coefficients is −4.3 pC/N."]}, "run_times": {"this_property": ["r²SCAN DFPT Γ-point phonons, permittivity and Born charges with their ground state (8 atoms, 144 k-points, further k-points of its own for the field's response): 40 s on 16 vCPUs (AMD EPYC).", "r²SCAN single point with Berry-phase polarisation, 5 runs (8 atoms, 147 k-points): 12 to 19 s each on 4 vCPUs (AMD EPYC), summing to 83 s.", "Together these used 16 vCPU-minutes."]}}